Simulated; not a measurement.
{"material": "amorphous SiO₂/largely crystalline HfO₂ with an oxide layer of 75% Zr and 25% Ge", "family": "dipole layers between amorphous silica and largely crystalline hafnia", "design": {"dopant": "Zr", "codopant": "Ge", "share": 25}, "added_cations_1e14_per_cm2": {"Ge": 1.81, "Zr": 5.44}, "method": "Learned potentials made this structure. NEP89 quenched the two films, and PET-MAD relaxed them, and then, with every mass set to 25 u, melted the middle of the stack at 5000 K, held it at 3200 K for 4.5 ps, cooled it to 1400 K in 9 ps and then to 100 K, and relaxed it. r²SCAN at 500 eV (PAW, Γ point, dipole correction) then relaxed it for up to 12 steps, towards 0.12 eV/Å. Atoms tagged 0 stayed where the potentials put them, and those tagged 2 moved as one body. The undoped stacks' and crystalline oxides' values were calculated beforehand in the DFT code, with the same PAW files. A threshold shift is the vacuum step of a blank, which is the same stack with a layer of HfO₂, less this stack's.", "check_against_measurements": "This method missed its check: for six elements, differences between mean shifts were 0.32 V off, where 0.25 was allowed and predicting no change gives 0.44. That supports a large change's direction, and not its size. The other quantities are unchecked. No measured shift was compared for Ge. No measured shift was compared for Zr.", "limits": "There is no silicon channel, gate metal or fixed charge, and the layer was put at the interface by hand. The potentials have no explicit long-range electrostatics. PET-MAD's energies favour large dipoles more than r²SCAN's do, so it probably exaggerates differences between layers. The slab's free faces can set its gap. The melt's height is fixed by an assumed volume for each oxide, which the added thickness mostly repeats.", "note": "This is one small glass. Its step scatters from glass to glass by 0.6 to 1.2 V, depending on the layer, so only the mean of many is a prediction. A state's shares are as the DFT code divides it among the atoms, and another division would give other shares.", "zero_of_the_shifts": "The blank only adds HfO₂ to HfO₂, which should shift nothing, yet its vacuum step lies 0.26 ± 0.05 V from that of the stack with no layer, for an unknown cause. So the zero of these shifts is unsure by about that much, and those from the blank were mostly more negative than the measured ones. This layer's mean shift is negative from the blank and positive from the stack with no layer, so the calculation doesn't show which way it moves a threshold.", "threshold_shift_of_all_cells_V": {"mean": -0.097, "standard_error": 0.07, "cells": 127, "mean_from_the_stack_with_no_layer": 0.168}, "r2SCAN": {"vacuum_step_hafnia_less_silica_eV": -1.696, "slab_gap_eV": 4.275, "highest_filled_state_shares": {"Si": 0.0, "O": 0.96, "Hf": 0.04, "Zr": 0.0, "Ge": 0.0}, "lowest_empty_state_shares": {"Si": 0.01, "O": 0.47, "Hf": 0.34, "Zr": 0.1, "Ge": 0.09}, "threshold_shift_V": -0.237, "largest_force_left_eV_per_angstrom": 0.118, "dopants": {"Ge": {"effective_coordination_number": 3.93, "oxygen_bond_angstrom": 1.765, "share_of_its_oxygens_on_Si": 0.25, "share_of_its_oxygens_on_Hf": 0.62}, "Zr": {"effective_coordination_number": 4.54, "oxygen_bond_angstrom": 2.042, "share_of_its_oxygens_on_Si": 0.24, "share_of_its_oxygens_on_Hf": 0.6}}, "Si_O_Si_bridges": 43, "oxygens_on_one_Si": 10, "O_O_bonds": 0}, "structure_from_the_learned_potentials": {"cell_angstrom": [10.5, 10.5, 29.0], "elements": "Si O O O O Si Si O O O Si O Si O O Si Si O Si Si O O O O O O O Si O O Si O O O O O O O Si O Si Si O O Si O Si O O O O Si O O O O Si O O O Si O O Si O O Si O O Si Si Si O Hf Hf O O O O O O O O Hf O Hf O O O O O Hf O Hf O Hf O O O O O Hf Hf O O Hf Hf O O O O O Hf Hf O O O O Hf Hf O O O O Hf Hf O O O O Hf Hf O O Hf Hf O Hf Hf O O O Hf O O O Zr O Zr O O Zr O O O Ge O O O Ge O Zr O Zr Zr O O O", "tags": "000001011011011100101010101100101100001101100101011011011110000110100100221222121111112221212121122121112212111222111122122112111222222112212211111111111111111111111111", "positions_angstrom": [[2.89, 8.423, 5.665], [7.888, 6.806, 6.014], [8.286, 2.009, 6.992], [9.665, 8.575, 5.517], [4.387, 8.602, 5.09], [1.353, 0.157, 14.53], [6.776, 9.222, 8.547], [4.17, 3.29, 9.741], [10.433, 1.978, 11.144], [8.072, 8.752, 7.683], [0.495, 9.589, 12.073], [1.898, 3.618, 10.955], [1.938, 3.24, 6.732], [6.726, 10.361, 9.662], [0.287, 4.316, 12.74], [9.334, 5.663, 9.766], [1.843, 8.073, 8.206], [3.144, 2.26, 6.253], [8.058, 9.271, 12.485], [1.388, 6.0, 6.207], [6.32, 2.134, 10.45], [4.971, 0.527, 5.5], [2.437, 6.031, 11.528], [1.742, 9.541, 5.308], [9.818, 4.191, 10.211], [8.966, 5.626, 8.202], [0.054, 6.625, 10.213], [0.279, 3.547, 11.313], [0.643, 9.047, 7.665], [0.4, 2.81, 6.428], [0.51, 1.034, 9.936], [2.182, 4.626, 5.97], [6.392, 7.832, 9.332], [8.871, 2.554, 16.262], [7.006, 9.18, 5.255], [5.868, 2.868, 5.944], [1.496, 6.551, 7.739], [10.315, 5.756, 5.91], [1.461, 7.109, 10.911], [7.935, 5.953, 10.513], [8.16, 8.385, 6.089], [6.322, 0.626, 11.057], [7.473, 0.237, 12.143], [10.125, 0.452, 6.038], [8.85, 5.644, 6.578], [2.113, 1.355, 9.748], [0.329, 9.528, 6.128], [2.162, 8.052, 9.764], [4.987, 1.571, 8.004], [0.258, 10.062, 10.54], [0.091, 4.502, 15.344], [9.874, 1.693, 7.009], [1.062, 8.107, 12.113], [4.963, 0.392, 11.905], [2.157, 7.042, 5.23], [6.009, 7.197, 11.883], [7.053, 7.297, 10.7], [8.481, 4.068, 13.883], [9.604, 9.536, 12.967], [5.635, 9.435, 7.42], [4.702, 1.822, 6.411], [6.578, 3.609, 8.306], [3.113, 8.473, 7.282], [9.808, 4.966, 13.936], [6.933, 1.172, 17.7], [1.97, 3.516, 8.317], [2.608, 2.908, 9.663], [10.328, 1.296, 8.494], [8.047, 4.34, 6.114], [5.546, 2.65, 9.13], [7.188, 3.207, 6.836], [5.518, 9.542, 5.807], [3.475, 2.142, 22.082], [10.474, 0.672, 23.475], [1.655, 7.926, 18.349], [6.97, 2.142, 22.087], [5.219, 4.629, 23.852], [5.225, 7.07, 23.903], [5.191, 8.89, 20.265], [5.226, 9.879, 23.848], [3.434, 2.622, 13.25], [7.29, 3.742, 18.151], [6.604, 6.324, 18.545], [3.578, 10.232, 19.755], [5.161, 7.286, 16.129], [0.048, 4.824, 19.791], [10.471, 4.67, 21.895], [10.469, 7.393, 22.09], [10.48, 9.921, 21.891], [8.62, 8.77, 20.212], [1.727, 9.876, 23.846], [5.562, 5.534, 16.976], [3.472, 4.67, 21.897], [5.321, 2.456, 18.367], [10.472, 2.144, 22.089], [7.148, 4.82, 19.826], [1.806, 8.621, 20.226], [3.472, 7.391, 22.093], [8.72, 4.629, 23.851], [3.691, 5.123, 17.499], [6.977, 7.389, 22.084], [1.594, 2.232, 18.654], [9.363, 8.345, 14.964], [5.456, 3.4, 16.564], [1.726, 1.818, 23.899], [3.475, 0.672, 23.474], [7.145, 3.377, 15.215], [8.718, 7.074, 23.91], [8.378, 9.968, 15.791], [3.252, 9.22, 18.019], [0.625, 9.348, 15.152], [3.478, 9.916, 21.892], [6.973, 5.923, 23.479], [8.721, 3.259, 22.377], [8.742, 3.491, 20.251], [10.3, 3.609, 18.261], [2.568, 5.22, 14.63], [0.509, 1.519, 14.788], [6.971, 0.674, 23.478], [8.722, 8.509, 22.375], [5.344, 0.881, 19.801], [1.72, 4.626, 23.851], [8.726, 9.882, 23.843], [1.137, 6.001, 18.547], [8.732, 2.285, 18.429], [1.722, 8.507, 22.375], [10.356, 8.75, 18.318], [1.686, 0.628, 19.953], [5.452, 3.635, 19.998], [5.22, 1.822, 23.905], [5.222, 3.262, 22.377], [5.225, 8.507, 22.376], [1.716, 7.068, 23.905], [6.973, 9.919, 21.894], [10.468, 5.922, 23.481], [6.839, 10.066, 19.853], [1.574, 3.477, 20.204], [1.723, 3.26, 22.375], [3.47, 5.921, 23.482], [8.904, 6.041, 19.677], [8.72, 1.822, 23.904], [6.974, 4.667, 21.896], [10.328, 10.18, 19.778], [10.452, 1.081, 18.182], [5.358, 10.178, 15.833], [9.739, 6.557, 13.979], [2.042, 5.265, 16.464], [8.942, 7.255, 16.572], [5.689, 6.905, 13.829], [7.014, 9.087, 18.032], [8.165, 8.426, 11.13], [3.767, 8.724, 15.816], [2.93, 0.149, 14.992], [3.489, 1.638, 18.363], [6.165, 2.019, 14.238], [0.1, 2.796, 15.877], [7.52, 8.404, 13.766], [6.622, 5.357, 15.267], [1.665, 3.053, 16.713], [6.906, 10.208, 16.608], [1.455, 0.082, 12.894], [3.108, 4.622, 12.847], [4.886, 5.222, 13.187], [4.484, 1.119, 13.73], [8.421, 7.567, 18.403], [2.236, 7.358, 16.452], [8.57, 0.796, 19.844], [4.171, 8.183, 13.968]]}, "structure_after_r2SCAN": {"cell_angstrom": [10.5, 10.5, 29.0], "elements": "Si O O O O Si Si O O O Si O Si O O Si Si O Si Si O O O O O O O Si O O Si O O O O O O O Si O Si Si O O Si O Si O O O O Si O O O O Si O O O Si O O Si O O Si O O Si Si Si O Hf Hf O O O O O O O O Hf O Hf O O O O O Hf O Hf O Hf O O O O O Hf Hf O O Hf Hf O O O O O Hf Hf O O O O Hf Hf O O O O Hf Hf O O O O Hf Hf O O Hf Hf O Hf Hf O O O Hf O O O Zr O Zr O O Zr O O O Ge O O O Ge O Zr O Zr Zr O O O", "tags": "000001011011011100101010101100101100001101100101011011011110000110100100221222121111112221212121122121112212111222111122122112111222222112212211111111111111111111111111", "positions_angstrom": [[2.89, 8.423, 5.665], [7.888, 6.806, 6.014], [8.286, 2.009, 6.992], [9.665, 8.575, 5.517], [4.387, 8.602, 5.09], [1.354, 0.281, 14.486], [6.776, 9.222, 8.547], [4.176, 3.298, 9.741], [10.442, 2.007, 11.145], [8.072, 8.752, 7.683], [0.511, 9.628, 12.058], [1.903, 3.653, 10.946], [1.938, 3.24, 6.732], [6.701, 10.359, 9.66], [0.27, 4.389, 12.704], [9.347, 5.676, 9.759], [1.843, 8.073, 8.206], [3.144, 2.26, 6.253], [8.07, 9.312, 12.454], [1.388, 6.0, 6.207], [6.343, 2.157, 10.436], [4.971, 0.527, 5.5], [2.454, 6.073, 11.506], [1.742, 9.541, 5.308], [9.838, 4.2, 10.177], [8.966, 5.626, 8.202], [0.059, 6.646, 10.218], [0.286, 3.578, 11.3], [0.643, 9.047, 7.665], [0.4, 2.81, 6.428], [0.514, 1.058, 9.934], [2.182, 4.626, 5.97], [6.406, 7.827, 9.323], [8.881, 2.698, 16.222], [7.006, 9.18, 5.255], [5.868, 2.868, 5.944], [1.496, 6.551, 7.739], [10.315, 5.756, 5.91], [1.464, 7.146, 10.906], [7.959, 5.968, 10.526], [8.16, 8.385, 6.089], [6.318, 0.652, 11.037], [7.476, 0.268, 12.114], [10.125, 0.452, 6.038], [8.85, 5.644, 6.578], [2.119, 1.373, 9.759], [0.329, 9.528, 6.128], [2.164, 8.081, 9.76], [4.987, 1.571, 8.004], [0.257, 10.084, 10.527], [0.071, 4.632, 15.291], [9.874, 1.693, 7.009], [1.075, 8.146, 12.113], [4.962, 0.446, 11.889], [2.157, 7.042, 5.23], [6.03, 7.245, 11.872], [7.078, 7.313, 10.69], [8.458, 4.199, 13.822], [9.612, 9.592, 12.937], [5.635, 9.435, 7.42], [4.702, 1.822, 6.411], [6.578, 3.609, 8.306], [3.113, 8.473, 7.282], [9.796, 5.08, 13.879], [6.942, 1.342, 17.62], [1.97, 3.516, 8.317], [2.613, 2.923, 9.665], [10.328, 1.296, 8.494], [8.047, 4.34, 6.114], [5.547, 2.655, 9.123], [7.188, 3.207, 6.836], [5.518, 9.542, 5.807], [3.478, 2.379, 22.038], [10.477, 0.909, 23.432], [1.668, 8.103, 18.316], [6.974, 2.378, 22.043], [5.223, 4.866, 23.808], [5.229, 7.307, 23.859], [5.192, 9.1, 20.22], [5.23, 10.116, 23.804], [3.453, 2.685, 13.22], [7.28, 3.907, 18.127], [6.626, 6.502, 18.481], [3.576, 10.442, 19.699], [5.155, 7.423, 16.096], [0.049, 5.02, 19.744], [10.475, 4.906, 21.851], [10.472, 7.63, 22.046], [10.483, 10.158, 21.847], [8.625, 8.971, 20.167], [1.73, 10.113, 23.802], [5.572, 5.682, 16.936], [3.475, 4.907, 21.853], [5.324, 2.645, 18.333], [10.476, 2.381, 22.045], [7.155, 5.017, 19.782], [1.796, 8.851, 20.18], [3.476, 7.628, 22.049], [8.724, 4.866, 23.807], [3.69, 5.246, 17.44], [6.98, 7.626, 22.04], [1.598, 2.434, 18.628], [9.381, 8.451, 14.932], [5.483, 3.552, 16.504], [1.73, 2.054, 23.855], [3.478, 0.908, 23.43], [7.141, 3.503, 15.158], [8.722, 7.31, 23.866], [8.374, 10.07, 15.736], [3.249, 9.413, 17.977], [0.622, 9.481, 15.121], [3.482, 10.152, 21.848], [6.976, 6.16, 23.435], [8.724, 3.496, 22.334], [8.753, 3.701, 20.21], [10.306, 3.8, 18.218], [2.566, 5.315, 14.601], [0.52, 1.658, 14.717], [6.975, 0.911, 23.434], [8.725, 8.746, 22.331], [5.365, 1.077, 19.733], [1.723, 4.862, 23.807], [8.73, 10.119, 23.799], [1.15, 6.184, 18.521], [8.74, 2.472, 18.386], [1.725, 8.744, 22.331], [10.377, 8.933, 18.279], [1.692, 0.851, 19.928], [5.453, 3.846, 19.951], [5.224, 2.059, 23.861], [5.225, 3.498, 22.333], [5.229, 8.744, 22.332], [1.72, 7.305, 23.861], [6.976, 10.156, 21.85], [10.471, 6.158, 23.437], [6.849, 10.251, 19.802], [1.579, 3.693, 20.164], [1.727, 3.496, 22.331], [3.473, 6.158, 23.438], [8.909, 6.242, 19.642], [8.724, 2.059, 23.86], [6.977, 4.904, 21.852], [10.348, 10.372, 19.727], [10.465, 1.264, 18.149], [5.365, 10.32, 15.767], [9.74, 6.672, 13.917], [2.033, 5.424, 16.426], [9.039, 7.377, 16.562], [5.697, 7.016, 13.813], [7.022, 9.254, 17.983], [8.187, 8.449, 11.114], [3.766, 8.858, 15.768], [2.922, 0.274, 14.964], [3.488, 1.836, 18.33], [6.184, 2.133, 14.183], [0.108, 2.928, 15.815], [7.524, 8.471, 13.749], [6.639, 5.507, 15.235], [1.655, 3.194, 16.666], [6.909, 10.37, 16.554], [1.462, 0.145, 12.858], [3.125, 4.68, 12.83], [4.884, 5.316, 13.196], [4.513, 1.188, 13.713], [8.444, 7.75, 18.362], [2.239, 7.514, 16.417], [8.571, 0.99, 19.792], [4.189, 8.332, 13.93]]}, "run_times": ["melt and quench of 2 cells with the learned potential PET-MAD, 64 runs (168 atoms): 2,061 to 4,903 s each on 4 vCPUs (AMD EPYC, Intel Xeon).", "r²SCAN relaxation, 128 runs (168 atoms): 101 to 600 s each on 16 vCPUs (AMD EPYC, Intel Xeon).", "HSE06 single point, 4 runs (168 atoms): 434 to 776 s each on 16 vCPUs (AMD EPYC, Intel Xeon)."]}